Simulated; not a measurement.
{"formula": "BaSrPdGa", "space_group": "R3m", "property": "optical response and colour of a metal", "method": {"name": "r²SCAN+rVV10", "program": "dft", "known_error": "In our tests on 21 metals, its reflectance near 633 nm missed the measured one by 4 percentage points in the median, but by 19 to 28 in copper, TiN and AuAl₂, and in an earlier test by 38 in VN."}, "notes": ["The spectrum is that of independent particles, without local fields or spin–orbit coupling. The free electrons' damping isn't calculated, but taken as 0.1 eV. The transitions between bands are smeared by 0.1 eV, and their lifetimes, which would smooth peaks and dips, are left out.", "A reflectance is a flat surface's at normal incidence, and the colour is that of its mirror reflection in daylight. They and ε are means over polarisations. The film is free-standing and has that mean ε, and the sunlight is AM1.5G. The sphere is far smaller than the wavelength, and a value for a range is a mean over photon energy. The dip is the lowest clear local minimum from 390 to 750 nm, and its place is only rough.", "These are the figures of the magnetic order that is given, and can change much with that order. The plasma energy and colour can be far off if the moments are false. Local fields would change ε most for light polarised perpendicular to its layers.", "The lowest plasmon is taken as the first energy at which ε₁ rises through zero with an ε₂ under 2, or under 5 if that zero is sharp. The strongest peak of energy loss can lie far higher."], "caution": "The crystal's structure or ground state is in some doubt; see the notes after the results.", "structure": {"cell": {"a": 4.468, "c": 24.705}, "sites": [["Ba", "3a", 0, 0, 0], ["Sr", "3a", 0, 0, 0.1687], ["Pd", "3a", 0, 0, 0.4204], ["Ga", "3a", 0, 0, 0.7554]], "relaxed_in": "r²SCAN+rVV10", "starting_structure": "a calculated one from the Alexandria database"}, "values": {"unscreened_plasma_energy_of_free_electrons_eV": 3.3, "least_unscreened_plasma_energy_over_polarisations_eV": 2.78, "polarisation_of_plasmon_and_onset": "across c", "lowest_plasmon_eV": 6.38, "interband_onset_eV": null, "reflectance_percent": {"450 nm": 50, "550 nm": 60, "633 nm": 58, "650 nm": 59}, "permittivity_at_633_nm": {"ε1": -6.6, "ε2": 8.5}, "dip_in_reflectance": {"wavelength_nm": 410, "reflectance_percent": 29}, "interband_ε2": {"0.5 eV": 46, "0.75 eV": 31, "1 eV": 29, "1.25 eV": 24, "1.5 eV": 17, "2 eV": 8.2, "3 eV": 3.4, "5 eV": 2.7}, "plasmonic_quality_−ε1/ε2_at_633_nm": 0.77, "colour_CIELAB": {"L*": 81, "a*": -5, "b*": 10, "C*": 11}, "sunlight_absorbed_by_an_opaque_piece_percent": 40, "daylight_through_a_10_nm_film_percent": 51, "width_of_hyperbolic_range_eV": 0.0, "absorption_of_a_small_sphere_in_water_um2_per_um3": {"400 to 700 nm": 46, "700 to 1350 nm": 7.2}, "mean_interband_ε2_from_800_to_2500_nm": 29}, "ground_state": {"method": "r²SCAN+rVV10", "program": "dft", "energy_above_hull_meV_per_atom": 35, "magnetic_order": "ferromagnetic", "kind_of_order_is_decided_in_this_method": false}, "notes_on_the_results": {"notes": ["The free electrons' plasma energy is 3.30 eV (3.5 across c and 2.8 along c). The plasmon is given for light polarised across c, where the crystal conducts best. With the transitions between bands, the lowest plasmon lies at 6.38 eV, where that polarisation's ε₁ rises through zero and ε₂, with the free electrons' part, is 1.8. By axis, the lowest plasmons are: 6.38 eV across c and 5.54 eV (a zero at 2.51 eV is too damped) along c.", "Up to 8 eV, the mean ε₂ of the transitions between bands has local peaks of 4.3 at 3.9 eV and 2.4 at 6.8 eV. For light polarised across c, the ε₂ of the transitions between bands is already over 1 at 0.3 eV, the lowest energy that is looked at, so no onset is given. A clear window, in which it stays under 1 just above the plasmon, is looked for only where the plasmon lies under 5 eV.", "At 633 nm, by axis, ε is −8.9 + 10i across c and −1.9 + 5.6i along c. Depending on the polarisation, it reflects 66% across c and 42% along c, a contrast of 24 points.", "Between 0.5 and 5 eV, a small sphere of it in water absorbs with its most prominent peak at 2.76 eV, where its cross-section for each volume is 96 μm² per μm³ and ε is −3.2 + 2.3i for the polarisation that absorbs most. The sphere's plasmon needs ε₁ near −3.5 and a small ε₂.", "From 2.52 eV to 3.93 eV, ε₁ is negative for one polarisation and positive for another, and that is the widest of several such stretches. But to count as hyperbolic it has to be larger in size than ε₂ in both, and no such range is 0.05 eV wide. Within that stretch it comes nearest at 3.56 eV, where ε is −0.89 + 3.0i across c and 1.5 + 4.9i along c.", "The remaining notes are on the crystal's structure and ground state.", "The magnetic order is undecided, since no order with opposed spins was tried. DFT often gives a metal weak moments that the real one lacks, so this one's may not be real."]}, "run_times": {"this_property": ["r²SCAN+rVV10 single point with independent-particle optics (4 atoms, 1,728 k-points, 80 bands, k·p interpolation between the k-points, spin-polarised): 82 s on 16 vCPUs (AMD EPYC)."]}}